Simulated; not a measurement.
{"formula": "La3BiO3", "space_group": "C2/m", "property": "relaxed structure and formation energy", "method": {"name": "r²SCAN", "program": "dft", "known_error": "On oxides and halides in our tests, it missed measured formation enthalpies by 0.07 eV per atom and volumes by 1% on average. Its competing phases and elements may have used any of our builds. Put on one zero, their energies agreed within 0.13 meV per atom in nine of ten, but about one magnetic run in fifty ended in another state."}, "notes": ["A learned potential took the relaxation's first steps, and DFT finished it. No distortion of lower symmetry was looked for, except any that an order of spins or orbitals brings, so the crystal may be unstable against one.", "The values with spin–orbit coupling rest on a further run, with no atom moved. All the others leave it out.", "The hull is built from a list of measured and predicted phases of these elements, in the same method. Most of those were relaxed by a learned potential and then loosely by DFT, which in a few left the potential's cell as it was.", "Without spin–orbit coupling, which lowers free atoms of Tl, Pb, Bi and Po, the cohesive energy is too high.", "A label such as La1 counts that element's sites, in the structure's order.", "The formation energy is relative to double hcp La, rhombohedral Bi and O₂ molecules.", "Our list of phases has no other structure of this formula, so none was compared.", "With spin–orbit coupling a gap in r²SCAN is usually too narrow, so it needn't be nearer the real one than the gap without."], "structure": {"cell": {"a": 13.943, "b": 4.163, "c": 12.409, "beta": 118.79}, "sites": [["La", "4i", 0.1207, 0, 0.4427], ["La", "4i", 0.1285, 0, 0.9021], ["La", "4i", 0.3492, 0, 0.7954], ["Bi", "4i", 0.3768, 0, 0.3171], ["O", "4i", 0.0631, 0, 0.2009], ["O", "4i", 0.3105, 0, 0.5898], ["O", "4i", 0.341, 0, 0.9888]], "relaxed_in": "r²SCAN", "before_relaxation": {"source": "a guess, made by putting other elements into another crystal's structure, and relaxing or resizing it with learned potentials", "space_group": "C2/m", "cell": {"a": 14.045, "b": 4.047, "c": 12.497, "beta": 118.83}, "sites": [["La", "4i", 0.1202, 0, 0.4429], ["La", "4i", 0.1273, 0, 0.9003], ["La", "4i", 0.3474, 0, 0.7944], ["Bi", "4i", 0.3757, 0, 0.3155], ["O", "4i", 0.0626, 0, 0.2045], ["O", "4i", 0.3104, 0, 0.5895], ["O", "4i", 0.3374, 0, 0.9852]]}}, "values": {"formation_energy_eV_per_atom": -3.029, "energy_above_hull_meV_per_atom": 0, "cohesive_energy_eV_per_atom": 6.26, "band_gap_eV": 0.83, "gap_is_direct": false, "least_direct_gap_eV": 0.98, "density_g_per_cm3": 7.09, "volume_Å3_per_atom": 22.55, "magnetic_order": "none", "formation_energy_with_spin_orbit_eV_per_atom": -3.023, "band_gap_with_spin_orbit_eV": 0.68, "least_direct_gap_with_spin_orbit_eV": 0.92, "dimensions_of_bonding": 3, "is_polar": false, "nearest_neighbours_Å": {"La–O": 2.34, "La–Bi": 3.4}, "neighbours": {"La1": "4 O (1 at 2.38, 2 at 2.41 and 1 at 2.71 Å) and 4 Bi (2 at 3.62 and 2 at 3.64 Å)", "La2": "4 O (1 at 2.34, 2 at 2.41 and 1 at 2.62 Å) and 2 Bi at 3.40 Å [LaO₄, with angles of 85, 99, 120 and 173°]", "La3": "4 O (1 at 2.34, 2 at 2.40 and 1 at 2.46 Å) and 2 Bi at 3.46 Å [LaO₄, with angles of 82, 104, 120 and 166°]", "Bi": "8 La at 3.40 to 3.64 Å", "O1": "4 La (1 at 2.34, 2 at 2.40 and 1 at 2.71 Å)", "O2": "4 La (1 at 2.34, 1 at 2.38 and 2 at 2.41 Å)", "O3": "4 La (2 at 2.41, 1 at 2.46 and 1 at 2.62 Å)"}, "shortest_distances_of_other_pairs_Å": {"La–La": 3.71}, "lowest_mixture_of_other_formulas": [{"formula": "La2O3", "space_group": "P-3m1", "share_of_atoms": 0.408, "formation_energy_eV_per_atom": -3.683, "structure_is_from": "the Materials Project"}, {"formula": "La9Bi5O5", "space_group": "P4/n", "share_of_atoms": 0.388, "formation_energy_eV_per_atom": -2.359, "structure_is_by_analogy": true}, {"formula": "La2BiO2", "space_group": "I4/mmm", "share_of_atoms": 0.204, "formation_energy_eV_per_atom": -2.928, "structure_is_from": "the Materials Project"}], "energy_above_that_mixture_meV_per_atom": -14}, "notes_on_the_results": {"notes": ["Through its 4 O, La1 shares edges with 4 La, and corners with 4 La (La–O–La 105 to 120°). Through their 4 O, La2 and La3 each share edges with 2 La, and corners with 8 La (La–O–La 100 to 120°). That count leaves out Bi.", "The relaxed crystal is itself among the listed phases, one built by analogy with a form of Gd₃BiO₃.", "No moments survive from a start with parallel spins.", "The band gap is indirect, from Γ to a point near k = (1, 0.22, 0). The least direct gap lies at the zone-boundary point k = (1, 0, 0). Here k is in the reciprocal axes of the conventional cell.", "At its size, the gap in r²SCAN is typically 20 to 40% too narrow, by our tests, and can be under half the real one."]}, "run_times": {"relaxation_and_ground_state": ["The learned potential PET-MAD, first guess at the structure, which DFT may not use (14 atoms): 14 s on 4 vCPUs (AMD EPYC).", "r²SCAN single point, 2 runs (14 atoms, 36 k-points): 12 s and 20 s (spin-polarised) on 4 vCPUs (AMD EPYC).", "r²SCAN single point, 2 runs (14 atoms): 10 s (160 k-points) and 10 s (135 k-points) on 16 vCPUs (AMD EPYC).", "r²SCAN relaxation (14 atoms, 80 k-points, 7 steps): 15 s on 16 vCPUs (AMD EPYC).", "r²SCAN single point with band energies (14 atoms, 80 k-points, bands at 126 k-points): 16 s on 16 vCPUs (AMD EPYC).", "r²SCAN single point with band energies (14 atoms, 80 k-points, bands at 19 k-points): 24 s on 4 vCPUs (AMD EPYC).", "r²SCAN+SOC single point with band energies, 2 runs (14 atoms, 36 k-points): 18 s (bands at 13 k-points) and 23 s (with a search for the band edges over many further k-points) on 16 vCPUs (AMD EPYC).", "Together these used 29 vCPU-minutes."]}}